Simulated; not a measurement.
{"formula": "MoCrP2", "space_group": "P6_3/mmc", "property": "relaxed structure and formation energy", "method": {"name": "r²SCAN", "program": "dft", "known_error": "On magnetic metals in our tests, it missed measured formation enthalpies by 0.08 eV per atom and volumes by 2% on average. Its competing phases and elements may have used any of our builds. Put on one zero, their energies agreed within 0.13 meV per atom in nine of ten, but about one magnetic run in fifty ended in another state."}, "notes": ["A learned potential took the relaxation's first steps, and DFT finished it. No distortion of lower symmetry was looked for, except any that an order of spins or orbitals brings, so the crystal may be unstable against one.", "The hull is built from a list of measured and predicted phases of these elements, in the same method. Most of those were relaxed by a learned potential and then loosely by DFT, which in a few left the potential's cell as it was.", "In our tests the cohesive energies of 22 transition metals missed by 0.4 eV per atom on average, and a compound carries its elements' errors in proportion.", "The states at the Fermi level are averaged over about 0.1 eV.", "The formation energy is relative to bcc Mo, antiferromagnetic bcc Cr and black P (measured enthalpies usually start from red P or else from white P, which lies higher).", "Our list of phases has no other structure of this formula, so none was compared.", "r²SCAN puts the magnetic metals Cr, Fe and Co too low in energy beside many of their compounds, so one that has been made can seem unstable, most of all where that element is among its competing phases. In our tests, the formation energies of CoSb, Co₂P, Zr₂Co, HfCo₂, FeGe, FeSi and Cr₃Si lay about 0.1 to 0.2 eV per atom above measured ones, but those of Pt's alloys with Cr or Fe (CrPt₃, FePt, FePt₃ and Fe₃Pt) lay about as far below.", "A non-collinear magnetic order, of which none was calculated, may be lower.", "r²SCAN can give a metal moments that are too large, or that the real one lacks, and can choose the wrong order."], "caution": "Some of these results are doubtful; see the notes after them.", "values": {"formation_energy_eV_per_atom": -0.626, "energy_above_hull_meV_per_atom": 14, "cohesive_energy_eV_per_atom": 4.6, "band_gap_eV": 0.0, "states_at_fermi_level_per_eV_per_atom": 0.31, "unenhanced_sommerfeld_coefficient_mJ_per_K2_per_mol_of_atoms": 0.73, "density_g_per_cm3": 6.07, "volume_Å3_per_atom": 14.35, "magnetic_order": "antiferromagnetic", "kind_of_order_is_decided_in_this_method": true, "net_moment_μB_per_formula_unit": 0.0, "dimensions_of_bonding": 3, "is_polar": false, "nearest_neighbours_Å": {"Cr–P": 2.42, "Mo–P": 2.46}, "neighbours": {"Mo": "6 P at 2.46 Å, 2 Cr at 3.03 Å and 6 Mo at 3.31 Å [MoP₆ trigonal prism]", "Cr": "6 P at 2.42 Å and 2 Mo at 3.03 Å [CrP₆ octahedron, angles 86 to 94°]", "P": "3 Cr at 2.42 Å and 3 Mo at 2.46 Å"}, "shortest_distances_of_other_pairs_Å": {"Cr–Cr": 3.31}, "lowest_mixture_of_other_formulas": [{"formula": "CrP", "space_group": "Pnma", "share_of_atoms": 0.5, "formation_energy_eV_per_atom": -0.571, "structure_is_from": "the Materials Project"}, {"formula": "MoP", "space_group": "P-6m2", "share_of_atoms": 0.5, "formation_energy_eV_per_atom": -0.709, "structure_is_from": "the Materials Project"}], "energy_above_that_mixture_meV_per_atom": 14}, "structure": {"cell": {"a": 3.306, "c": 12.125}, "sites": [["Mo", "2b", 0, 0, 0.25], ["Cr", "2a", 0, 0, 0], ["P", "4f", "1/3", "2/3", 0.1224]], "relaxed_in": "r²SCAN", "before_relaxation": {"source": "a calculated one, made by putting other elements into a structure from the Materials Project or the Crystallography Open Database and relaxing it with the learned potential PET-OMat", "space_group": "P6_3/mmc", "cell": {"a": 3.175, "c": 12.367}, "sites": [["Mo", "2b", 0, 0, 0.25], ["Cr", "2a", 0, 0, 0], ["P", "4f", "1/3", "2/3", 0.1193]]}}, "notes_on_the_results": {"notes": ["Through its 6 P, Mo shares faces with 2 Cr, edges with 6 Mo, and corners with 12 Cr. Through its 6 P, Cr shares faces with 2 Mo, edges with 6 Cr, and corners with 12 Mo.", "In its magnetic order, a distortion strains the crystal by up to 0.4% and shifts atoms by up to 0.06 Å, which is averaged out in the structure that is given."]}, "run_times": {"relaxation_and_ground_state": ["r²SCAN single point, 12 runs: from 6 s (8 atoms, 576 k-points, light settings) to 34 s (16 atoms, 288 k-points, spin-polarised, light settings) on 4 vCPUs (AMD EPYC), summing to 2.8 min.", "r²SCAN single point, 18 runs (spin-polarised): from 10 s (16 atoms, 216 k-points, light settings) to 80 s (32 atoms, 256 k-points) on 16 vCPUs (AMD EPYC), summing to 7.1 min.", "r²SCAN relaxation, 8 runs (spin-polarised): from 8 s (8 atoms, 363 k-points, 6 steps) to 1.8 min (32 atoms, 100 k-points, 6 steps) on 16 vCPUs (AMD EPYC), summing to 3.9 min.", "r²SCAN single point with band energies (32 atoms, 210 k-points, bands at 110 k-points, spin-polarised): 90 s on 16 vCPUs (AMD EPYC).", "Together these used 3.5 vCPU-hours."]}}